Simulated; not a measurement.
{"formula": "AgTaS3", "space_group": "Cmcm", "property": "point defect", "of": {"defect": "interstitial Ta"}, "method": {"name": "r²SCAN supercell at one k-point, searched from several starting structures in PBEsol, corrected for its size, and set against HSE06's band edges", "program": "VASP 6.6.1, with our DFT code for the band edges and the permittivity, and pydefect 0.10.1 for the correction", "known_error": "This sort of defect wasn't checked systematically, but donors' levels deeper than 0.1 eV were 0.4 eV from measured ones on average, and anion vacancies' 0.6 eV; formation energies were 0.5 eV off for Schottky and Frenkel pairs, nearly all in halides, and a like calculation of neutral oxygen vacancies was 0.8 eV off; those tests had no host whose gap r²SCAN closes."}, "notes": ["Charges from +3 to +1 were calculated, in a supercell of 50 atoms whose images lie 10.3 Å apart. There, at one mean-value k-point, away from Γ, VASP relaxed nine defect structures with PBEsol, and then, with r²SCAN, the best at each charge that the defect held. A relaxation stops, often at its first step in the second functional, once it is predicted to gain under 4 meV more in the first or 8 meV in the second, and that gain is counted. One that runs out of steps may have up to 50 meV left. The size correction (after Kumagai and Oba) uses a static permittivity of 12 to 20 by axis, from our DFT code's perturbation theory with r²SCAN. That functional gives this crystal next to no gap, so the permittivity is a rough one, from a coarse k-mesh that avoids the points of high symmetry, and with the response to a field in HSE06.", "Where Ta has a partly filled d or f shell, its levels are less sure, since r²SCAN misplaces such a shell.", "The values leave out spin–orbit coupling.", "The remaining notes are on the crystal's structure and ground state.", "A real form can lie above another if it is made at high pressure or temperature. DFT can also misrank two forms, as r²SCAN puts rutile above anatase, and hcp Co above bcc.", "r²SCAN puts Cu's and Ag's filled d levels too high, so such a compound's gap is typically 0.6 to 1.1 eV too narrow, and can close."], "caution": "Some of these results are doubtful; see the notes after them.", "values": {"host_band_gap_eV": 0.39, "stable_charges": [2, 1], "further_charges_may_be_stable": true, "transition_levels": [{"charges": "+2/+1", "above_valence_band_eV": null, "below_conduction_band_eV": null}], "formation_energy_with_fermi_level_at_valence_band_top_eV": {"+3": 3.39, "+2": 3.18, "+1": null}, "formation_energy_with_fermi_level_in_mid_gap_eV": 3.57, "growth_for_these_energies": {"favours_the_defect": "most", "chemical_potentials_from_elements_at_0_K_eV": {"Ta": -3.23}, "in_equilibrium_with": ["solid TaS₃", "solid AgTa₄S₈ (structure by analogy)", "solid Ag₃TaS₄ (structure by analogy)"]}, "unpaired_electrons": {"+2": 1}}, "structure": {"cell": {"a": 3.387, "b": 14.139, "c": 7.781}, "sites": [["Ag", "4a", 0, 0, 0], ["Ta", "4c", 0, 0.2627, 0.25], ["S", "4c", 0, 0.8962, 0.25], ["S", "8f", 0, 0.3266, 0.5707]], "relaxed_in": "r²SCAN", "starting_structure": "a measured one from the Crystallography Open Database"}, "ground_state": {"method": "r²SCAN", "program": "our DFT code", "energy_above_hull_meV_per_atom": 11, "magnetic_order": "none"}, "notes_on_the_results": {"notes": ["Aligned by the mean electrostatic potential, HSE06's valence-band top lies 0.32 eV below r²SCAN's, and its conduction-band bottom 0.07 eV above r²SCAN's, whose gap is 0.00 eV with the supercell's settings. Since its bands meet or nearly do, r²SCAN's edges needn't be the same states as HSE06's, so whatever rests on them is rough. Unless it is said below, a deep level stays put while those edges move, so its depth changes by that edge's shift.", "The level (+2/+1) isn't given: a further electron may well be held like the one before it, but this method can't show how deeply. It isn't known whether the defect can turn negative.", "At a charge of +2, with one unpaired electron and 65% of the atoms' spin on one Ta, it has 5 S at 2.43 to 2.49 Å, 1 Ta at 2.77 Å and 2 Ag at 2.91 Å.", "From its element at 0 K, whatever else that would form, it costs 3.23 eV less.", "These further numbers aren't settled. By r²SCAN's own states, at +3, +2 and +1, (+2/+1) lies 0.13 eV inside the conduction band. A carrier in a wide orbital is counted from its band edge there, and moves with it from r²SCAN to HSE06. The energy of so spread an electron depends on the cell. At its one k-point, the perfect crystal's lowest empty level lies 0.42 eV above the conduction-band bottom.", "Whether a charge more negative than +1 is stable isn't known, since that turns on an energy that this method can't give.", "These numbers aren't settled, and are only for information. With the Fermi level at the valence-band top, the formation energy came out at 3.46 eV or less at a charge of +1 and 3.82 eV or less at 0. A bound isn't a run's energy, but that of the next charge with a weakly bound carrier added.", "The size correction reaches 1.6 eV, so the energy at a charge of +3 is less sure. Each charge's spin was chosen at a k-point that splits degenerate levels, and in PBEsol unless another came close there, so a higher one may be the true one. Only its likeliest places were calculated, so a lower one may have been missed. Only the nearest neighbours are listed, so longer bonds may be left out.", "The remaining notes are on the crystal's structure and ground state.", "The crystal lies 11 meV per atom above another structure of this formula, one from our own calculations in space group P-1."]}, "run_times": {"this_property": ["Our DFT code, r²SCAN single point (10 atoms, 60 k-points): 10 s on 4 vCPUs (Intel Xeon).", "Our DFT code, HSE06 single point with band energies, 2 runs (10 atoms, 80 k-points): 31 s (bands at 1 k-point) and 58 s (bands at 6 k-points) on 16 vCPUs (AMD EPYC).", "Our DFT code, HSE06 single point (10 atoms, 80 k-points): 23 s on 16 vCPUs (AMD EPYC).", "Our DFT code, r²SCAN single point with band energies (10 atoms, 108 k-points, bands at 4 k-points): 14 s on 4 vCPUs (Intel Xeon).", "Our DFT code, r²SCAN DFPT permittivity and Born charges with their ground state, stopped by an error (10 atoms, 60 k-points): 3.4 min on 16 vCPUs (Intel Xeon).", "Our DFT code, HSE06 DFPT permittivity and Born charges with their ground state (10 atoms, 60 k-points): 7.6 min on 32 vCPUs (AMD EPYC).", "Our DFT code, r²SCAN DFPT Γ-point phonons with their ground state (10 atoms, 60 k-points): 8.9 min on 16 vCPUs (Intel Xeon).", "pydefect, finite-size charge corrections, 12 runs: 2 to 3 s each on 4 vCPUs, summing to 26 s.", "Its runs, timed or not, include those on the perfect crystal, and any on an element, but not those behind its hull of competing phases."]}}